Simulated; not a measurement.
{"formula": "CsNbF6", "space_group": "R-3", "property": "Seebeck coefficient against doping and temperature", "of": {"carriers": "electrons"}, "method": {"name": "Boltzmann equation at a constant relaxation time, on r²SCAN's bands with spin–orbit coupling", "program": "The DFT code and BoltzTraP2 26.3.1", "known_error": "In our only tests with gaps over 1 eV in r²SCAN, on three oxides and TiCoSb, whose gaps reach 2.2 eV, it fell short of all 14 measured coefficients, typically by a third."}, "notes": ["BoltzTraP2 interpolated the bands from 50 k-points that symmetry leaves distinct, and misses further points near the edges by about 1 meV.", "Each mass is that of one parabolic band with as many electrons and the same conductivity or Seebeck coefficient.", "The values without an axis are for grains of all orientations side by side.", "While one sign of carrier conducts, the coefficient depends on how the relaxation time changes with energy, and not on its length. The second set of values has scattering in proportion to the density of states, which in doped crystals missed measurements by more, nearly always falling short, and sometimes had the wrong sign.", "Doping only moves the Fermi level in the static crystal's bands, which is crude at 10²¹ per cm³. Phonon drag and polarons are left out, and whether the crystal can be so doped or so heated isn't calculated.", "The remaining notes are on the crystal's structure and ground state.", "The gap of a halide in r²SCAN is typically 25 to 35% too narrow, by our tests."], "caution": "Some of these results are doubtful; see the notes after them.", "values": {"net_doping_per_cm3": [1e+18, 1e+19, 1e+20, 1e+21], "seebeck_coefficient_microvolt_per_K": {"300 K": [-832, -633, -435, -235], "600 K": [-865, -667, -468, -268], "900 K": [-880, -682, -483, -283]}, "seebeck_coefficient_with_scattering_by_density_of_states_microvolt_per_K": {"300 K": [-798, -599, -401, -202], "600 K": [-848, -649, -451, -250], "900 K": [-869, -670, -472, -272]}, "seebeck_coefficient_by_axis_microvolt_per_K": {"a": {"300 K": [-831, -632, -434, -234], "600 K": [-865, -667, -468, -268], "900 K": [-880, -682, -483, -283]}, "c": {"300 K": [-834, -635, -436, -236], "600 K": [-865, -666, -468, -267], "900 K": [-879, -681, -482, -282]}}, "conductivity_over_relaxation_time_1e18_per_ohm_m_s": {"300 K": [0.00055, 0.0055, 0.055, 0.51], "600 K": [0.00023, 0.0023, 0.023, 0.22], "900 K": [0.00014, 0.0014, 0.014, 0.14]}, "conductivity_over_relaxation_time_by_axis_1e18_per_ohm_m_s": {"a": {"300 K": [0.00055, 0.0055, 0.055, 0.5], "600 K": [0.00023, 0.0023, 0.023, 0.22], "900 K": [0.00014, 0.0014, 0.014, 0.14]}, "c": {"300 K": [0.00055, 0.0055, 0.055, 0.51], "600 K": [0.00024, 0.0024, 0.023, 0.22], "900 K": [0.00014, 0.0014, 0.014, 0.14]}}, "fermi_level_above_the_conduction_band_bottom_eV": {"300 K": [-0.22, -0.16, -0.1, -0.04], "600 K": [-0.48, -0.36, -0.24, -0.12], "900 K": [-0.75, -0.57, -0.39, -0.21]}, "conductivity_mass_in_electron_masses": {"300 K": [51, 51, 52, 56], "600 K": [120, 120, 120, 130], "900 K": [200, 200, 200, 210]}, "seebeck_mass_in_electron_masses": {"300 K": [14, 14, 14, 13], "600 K": [8.9, 8.9, 8.8, 8.4], "900 K": [6.6, 6.6, 6.6, 6.4]}, "highest_power_factor_over_relaxation_time_1e10_W_per_m_K2_s": {"300 K": 2.8, "600 K": 1.6, "900 K": 1.1}, "doping_at_that_power_factor_per_cm3": {"300 K": 1e+21, "600 K": 1e+21, "900 K": 1e+21}, "seebeck_coefficient_at_that_power_factor_microvolt_per_K": {"300 K": -235, "600 K": -268, "900 K": -283}, "gap_of_these_bands_eV": 6.17}, "structure": {"cell": {"a": 7.869, "c": 8.106}, "sites": [["Cs", "3a", 0, 0, 0], ["Nb", "3b", 0, 0, 0.5], ["F", "18f", 0.0502, 0.2162, 0.6381]], "relaxed_in": "r²SCAN", "starting_structure": "a measured one from the Crystallography Open Database"}, "ground_state": {"method": "r²SCAN", "program": "dft", "energy_above_hull_meV_per_atom": 0, "magnetic_order": "none"}, "notes_on_the_results": {"notes": ["The electrons are so heavy that they may hop rather than move in bands, which the calculation assumes.", "The bands have a gap of 6.17 eV, against a gap of 6.21 eV without spin–orbit coupling.", "Within 0.3 eV of their bottom, the conduction bands have minima at the zone-boundary point k = (0.5, 0.5, 0) (3 valleys), at the zone-boundary point k = (0, 1, 0.5) (one valley, 0.05 eV higher) and at the zone-boundary point k = (0, 1, 0.5) (one valley, 0.17 eV higher). Here k is in the reciprocal axes of the conventional cell. Valleys with a barrier of under 15 meV between them count as one.", "The highest power factor is sought among the dopings of 10¹⁷ to 10²¹ per cm³ that give the coefficient the carriers' own sign, and leave the Fermi level within 0.5 eV of the gap. At 300, 600 and 900 K it is still rising at one of those limits."]}, "run_times": {"this_property": ["r²SCAN+SOC single point with band energies, 2 runs (8 atoms, 81 k-points): 6 s (bands at 40 k-points) and 8 s (bands at 50 k-points) on 16 vCPUs (AMD EPYC).", "BoltzTraP2, band interpolation and Boltzmann transport (8 atoms, 15 bands, 50 irreducible k-points): 9 s on 4 vCPUs (Intel Xeon).", "BoltzTraP2, band interpolation and search for valleys (8 atoms, 15 bands, 50 irreducible k-points): 2 s on 4 vCPUs (Intel Xeon).", "Together these used 4.5 vCPU-minutes."]}}